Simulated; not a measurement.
{"formula": "B6As", "space_group": "R-3m", "property": "point defect", "of": {"defect": "Ge on As's site"}, "method": {"name": "DD-RSH-CAM supercell at one k-point, with the atoms held where r²SCAN left them after a search in PBEsol, and corrected for its size", "program": "VASP 6.6.1, with our DFT code for the band gap and the permittivities, and pydefect 0.10.1 for the correction", "known_error": "Four deep acceptors' levels were 0.4 to 1.2 eV deeper than measured."}, "notes": ["Charges from +1 to −1 were calculated, in a supercell of 112 atoms whose images lie 10.6 Å apart. There, at one mean-value k-point, away from Γ, VASP relaxed six defect structures with PBEsol, and then, with r²SCAN, the best at each charge that the defect held. A relaxation stops, often at its first step in the second functional, once it is predicted to gain under 4 meV more in the first or 8 meV in the second, and that gain is counted. One that runs out of steps may have up to 50 meV left. The size correction (after Kumagai and Oba) uses a static permittivity of 7.5 to 8.2 by axis.", "The remaining notes are on the crystal's structure and ground state.", "The gap in r²SCAN is typically 20 to 30% too narrow, by our tests."], "caution": "Some of these results are doubtful; see the notes after them.", "structure": {"cell": {"a": 6.132, "c": 11.896}, "sites": [["B", "18h", 0.1033, 0.8967, 0.3816], ["B", "18h", 0.1503, 0.8497, 0.5279], ["As", "6c", 0, 0, 0.1004]], "relaxed_in": "r²SCAN", "starting_structure": "a calculated one from the Materials Project"}, "values": {}, "ground_state": {"method": "r²SCAN", "program": "our DFT code", "energy_above_hull_meV_per_atom": 0, "magnetic_order": "none"}, "notes_on_the_results": {"notes": ["VASP then ran DD-RSH-CAM on three of the defect's structures and on the perfect cell, with the atoms held. Those are the states that were stable in r²SCAN or might become so, and the hybrid hasn't tested any other charge. The valence-band top is the perfect cell's highest level, moved by r²SCAN's step from its k-point to the true top, and the gap of 3.5 eV is DD-RSH-CAM's by our DFT code. DD-RSH-CAM's share of exact exchange falls from 100% at short range to 14% at long range, which is the inverse of the crystal's electronic permittivity, and is half way between at 0.3 Å.", "Its levels in DD-RSH-CAM aren't settled, since at a charge of +1 a carrier has a wide orbital, which in so small a cell gains up to 0.2 eV too much by exchange with itself.", "Counting from the valence-band top, the study from r²SCAN's energies, in HSE06's gap of 3.4 eV, has (0/−1) at 0.83 eV. That puts (0/−1) 2.57 eV below HSE06's conduction-band bottom. Not all of that study's levels are settled.", "These further numbers aren't settled. By DD-RSH-CAM's own states, at +1, 0 and −1, (+1/0) lies 0.11 eV above the valence-band top, and (0/−1) lies 0.85 eV above the valence-band top. The energy of so spread a hole depends on the cell. At its one k-point, the perfect crystal's highest filled level lies 0.24 eV below the valence-band top, and the hole gains up to 0.24 eV by exchange with itself."]}, "run_times": {"this_property": ["Our DFT code, r²SCAN DFPT permittivity and Born charges with their ground state (14 atoms, 5×5×5 k-mesh, further k-points of its own for the field's response): 33 s on 4 vCPUs (Intel Xeon).", "Our DFT code, RPA@r²SCAN dielectric matrix at one q-point with its ground state (14 atoms, 4 k-points, 1,159 empty bands, 150 eV screening cutoff): 11 s on 16 vCPUs (AMD EPYC).", "Our DFT code, DD-RSH-CAM single point (14 atoms, 80 k-points): 24 s on 16 vCPUs (AMD EPYC).", "Our DFT code, DD-RSH-CAM's screened stand-in single point with band energies (14 atoms, 80 k-points, bands at 5 k-points): 50 s on 16 vCPUs (AMD EPYC).", "Our DFT code, r²SCAN single point (14 atoms, 80 k-points): 4 s on 4 vCPUs (AMD EPYC 9R14).", "Our DFT code, HSE06 single point with band energies (14 atoms, 80 k-points, bands at 5 k-points): 41 s on 16 vCPUs (AMD EPYC).", "Our DFT code, r²SCAN single point with band energies (14 atoms, 175 k-points, bands at 4 k-points): 8 s on 4 vCPUs (AMD EPYC).", "Our DFT code, r²SCAN DFPT Γ-point phonons, permittivity and Born charges with their ground state (14 atoms, 5×5×5 k-mesh, further k-points of its own for the field's response): 18 s on 16 vCPUs (AMD EPYC).", "pydefect, finite-size charge corrections, 8 runs: 2 to 3 s each on 4 vCPUs, summing to 18 s.", "Its runs, timed or not, include those on the perfect crystal, and the semilocal search for the defect's structures."]}}